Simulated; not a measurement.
{"compound": "Zn(C10H20N3S2)2", "formula": "C20H40N6S4Zn", "g_per_mol": 558.2, "ligands_with_charges_guessed_from_their_bond_lengths": {"C10H20N3S2": "CCN(CC)C(=S)N=C([S-])N(CC)CC, bound by 2 S"}, "crystal": "The start is a measured structure (at 100 K, Ramasamy et al., 2011, doi:10.1021/cm1030393; COD 4000726). As it's used here, it's in P2_1/c and is made of molecules, with 4 C20H40N6S4Zn in a primitive cell.", "method": "Plane-wave PAW DFT in VASP 6.6.1, at 520 eV, without spin–orbit coupling. rev-vdW-DF2 relaxed the crystal, with its cell and in its starting symmetry unless a mode at Γ proved clearly unstable, and the free molecule. r²SCAN-D4, r²SCAN+rVV10 and, in all but the dearest crystals, PBE0-D4 are single points on those structures. The compound is taken to stay this crystal and to evaporate whole: melting, other crystal forms, the loss of a ligand and decomposition weren't calculated, so a value doesn't show that it can be sublimed. Each molecule is in a cube that keeps it over 9 Å from its images, with a dipole correction. The crystal's k-mesh is 2×2×1 for its energies, in a primitive cell of 9.1×11.6×26.4 Å, and repeats over at least 10.5 Å for its relaxation. PBE0's exact exchange is cut off at 7 Å in both phases. No larger or smaller molecule was tried in the vapour. Its vibrations weren't calculated, so it has no vapour pressure, and the crystal's stability is untested.", "known_errors": ["In a check against measurements, rev-vdW-DF2 met our marks for enthalpies and temperatures, but missed our mark for changes between like compounds. They're mostly halides, carbonyls, cyclopentadienyls and β-diketonates, with no amide or alkoxide. Some vibrations, single points and gases' shapes were redone after its first scores.", "On 69 measured crystals the enthalpy's mean error was 13% in rev-vdW-DF2, 13% in r²SCAN-D4, 19% in r²SCAN+rVV10 and 11% in PBE0-D4, with biases of +8%, +3%, +17% and +3%. Part of that is the measurements', as two of one compound differ by 13% on average, in the 39 that have several. In rev-vdW-DF2 the change between 92 like pairs was off by 14 kJ/mol (81% of its mean size), with the right sign in 40 of the 53 changes of 10 kJ/mol or more.", "On 29, the kelvins at which a measured pressure is reached were off by 8%, 12%, 8% and 12%, in that order of methods, and the pressures by a mean 1.0, 1.6, 1.0 and 1.7 powers of ten. For the 16 metal-organics, hypothetical packings included, log10 of the calculated pressure over the measured one averaged +1.2, +1.9, +0.1 and +2.4, and 9 M(acac)3's entropies of sublimation were 12 to 20% too high, which r²SCAN+rVV10's high enthalpies offset.", "Hypothetical packings were off by 24% in 25 enthalpies and 15% in 6 temperatures, in rev-vdW-DF2. The worst temperature, ZrBr4's, was off by -44%.", "A second DFT program, our DFT code, repeated 44 early crystals' static energies on the same structures. It differed by a mean 1.5% in r²SCAN+rVV10, but was always lower in rev-vdW-DF2: by 4 to 7% for compounds with carbon, and by up to 18% for halides.", "In small crystals, 680 eV (six tested) or finer grids (five) moved the static energies by 0.6% at most. Another 3 Å on the least vacuum and the mesh's least repeat (eleven) moved them by up to 0.3%, or 2% in SbI3. A larger cell for the vibrations moved six crystals' entropies by up to 1.6%, and their lowest optical modes by up to 7%, but in 39 whose first cell had forces of over 0.04 eV/Å it moved the entropy by up to 6%, and in 17 of those a low mode by 10 to 58%. ", "For a random 30 early molecules of over 35 atoms, a longer search of the gas's shapes, from another seed, gained at most 0.6 kJ/mol (0.3% of the static energy). "], "spin": {"net_unpaired_electrons": "0", "about": "No other spin of the crystal's own molecule was calculated."}, "sublimation": [{"change": "Zn(C10H20N3S2)2, crystal → Zn(C10H20N3S2)2, gas", "static_energy_kJ_per_mol": {"rev-vdW-DF2": 203.8, "r²SCAN-D4": 182.1, "r²SCAN+rVV10": 208.1, "PBE0-D4": 176.9, "range": "31.2 kJ/mol, 16% of their mean size"}, "enthalpy_at_298_K_kJ_per_mol_guessed_as_2RT_less": {"rev-vdW-DF2": 198.9, "r²SCAN-D4": 177.1, "r²SCAN+rVV10": 203.1, "PBE0-D4": 171.9, "range": "31.2 kJ/mol, 17% of their mean size"}}], "parts_of_the_first_static_energy_kJ_per_mol": {"parting_the_rigid_molecules_in_rev-vdW-DF2": 221.6, "their_relaxing_in_the_gas_in_rev-vdW-DF2": -17.8, "the_D4_term_of_r²SCAN-D4": 110.9, "the_D4_term_of_PBE0-D4": 181.8}, "in_rev-vdW-DF2": {"mean_bonds_Å": {"measured": {"Zn–S": 2.312}, "relaxed_crystal": {"Zn–S": 2.318}, "gas": {"Zn–S": 2.326}}, "crystal": {"density_g_per_cm3": 1.355, "short_contacts_between_molecules_Å": {"C···H": 2.57, "H···H": 2.08, "S···H": 2.83, "Zn···C": 4.09}, "space_group": "P2_1/c", "hall_symbol": "-P 2ybc", "cell_Å_and_degrees": [9.072, 11.57, 26.515, 90.0, 100.57, 90.0], "fractional_sites": "Zn 0.0119 0.2571 0.3766; S 0.8825 0.1844 0.2993; S 0.9294 0.1421 0.4367; S 0.9349 0.4458 0.3858; S 0.2722 0.2662 0.3970; N 0.8263 0.9976 0.3561; N 0.2316 0.5005 0.3917; N 0.9272 0.9578 0.2852; N 0.6839 0.0136 0.4185; N 0.1049 0.5987 0.4451; N 0.3979 0.4264 0.3449; C 0.8813 0.0374 0.3167; C 0.8051 0.0484 0.3992; C 0.1048 0.5146 0.4095; C 0.2969 0.4082 0.3762; C 0.1539 0.0126 0.2490; C 0.0713 0.7991 0.3366; C 0.7244 0.0079 0.5140; C 0.4621 0.9710 0.3507; C 0.8848 0.7307 0.4418; C 0.3412 0.6066 0.5097; C 0.4456 0.2811 0.2802; C 0.5400 0.6120 0.3578; C 0.9849 0.9902 0.2390; C 0.9298 0.8347 0.2991; C 0.6443 0.0651 0.4646; C 0.5848 0.9233 0.3926; C 0.9739 0.6283 0.4678; C 0.2419 0.6649 0.4639; C 0.5009 0.3376 0.3323; C 0.4168 0.5420 0.3242; H 0.1850 0.0718 0.2818; H 0.1860 0.0520 0.2148; H 0.2179 0.9317 0.2571; H 0.1709 0.8048 0.3185; H 0.0610 0.7089 0.3488; H 0.0883 0.8545 0.3710; H 0.6980 0.9149 0.5150; H 0.6913 0.0491 0.5478; H 0.8467 0.0158 0.5179; H 0.3911 0.0347 0.3660; H 0.3898 0.9001 0.3330; H 0.5121 0.0136 0.3207; H 0.7897 0.7480 0.4614; H 0.8404 0.7115 0.4012; H 0.9531 0.8099 0.4441; H 0.2838 0.6023 0.5429; H 0.4466 0.6552 0.5215; H 0.3696 0.5182 0.4995; H 0.3415 0.2327 0.2806; H 0.5321 0.2213 0.2715; H 0.4238 0.3463 0.2493; H 0.5112 0.6288 0.3957; H 0.5536 0.6955 0.3391; H 0.6486 0.5666 0.3635; H 0.9250 0.0680 0.2227; H 0.9559 0.9198 0.2110; H 0.9206 0.7848 0.2633; H 0.8300 0.8174 0.3161; H 0.5219 0.0582 0.4605; H 0.6715 0.1576 0.4644; H 0.5361 0.8781 0.4224; H 0.6547 0.8611 0.3764; H 0.9017 0.5516 0.4657; H 0.0160 0.6474 0.5087; H 0.2054 0.7507 0.4747; H 0.3028 0.6751 0.4319; H 0.5175 0.2720 0.3628; H 0.6103 0.3798 0.3328; H 0.3090 0.5877 0.3197; H 0.4433 0.5300 0.2856"}, "gas": {"Zn(C10H20N3S2)2": {"search": "The learned potential OrbMol-v2 relaxed 48 shaken starts, with any groups turned, and no other isomer tried. DFT relaxed the shape that it has in the crystal's start, and the potential's lowest. The second ended lower, by 3.5 kJ/mol.", "ligand_atoms_at_bonding_distance": "Zn has 4 S", "dipole_D": 2.81, "structure_Å": "Zn -0.627 0.448 0.066; S -0.730 -1.839 -0.429; S -1.805 0.600 2.048; S -1.414 1.702 -1.707; S 1.558 1.247 0.342; N -0.914 -1.980 2.283; N 1.256 1.735 -2.320; N 0.935 -2.952 1.365; N -2.874 -1.474 3.333; N 0.021 3.515 -3.031; N 2.876 0.227 -1.769; C -0.217 -2.245 1.190; C -1.854 -1.072 2.527; C 0.075 2.345 -2.339; C 1.875 1.059 -1.366; C 1.383 -4.820 -0.211; C 2.196 -2.091 3.319; C -3.607 0.096 5.116; C -3.577 -3.787 2.755; C -1.933 3.866 -4.529; C 2.054 4.877 -2.594; C 2.190 -1.046 -3.784; C 4.991 0.262 -0.465; C 1.760 -3.414 0.252; C 1.411 -3.255 2.718; C -3.937 -0.578 3.785; C -2.939 -2.865 3.792; C -1.218 4.265 -3.239; C 1.243 4.078 -3.613; C 3.122 0.014 -3.198; C 3.724 -0.508 -0.833; H 1.457 -5.548 0.613; H 2.053 -5.151 -1.020; H 0.351 -4.827 -0.592; H 1.557 -1.198 3.389; H 3.069 -1.838 2.698; H 2.554 -2.347 4.329; H -3.426 -0.648 5.907; H -4.443 0.737 5.436; H -2.710 0.722 5.013; H -4.600 -3.462 2.512; H -3.626 -4.819 3.137; H -2.985 -3.784 1.828; H -2.225 2.807 -4.490; H -1.286 4.018 -5.408; H -2.841 4.472 -4.665; H 2.954 5.299 -3.066; H 2.365 4.228 -1.762; H 1.461 5.707 -2.180; H 2.313 -2.012 -3.268; H 2.403 -1.198 -4.854; H 1.142 -0.732 -3.675; H 5.583 0.513 -1.358; H 5.624 -0.340 0.206; H 4.726 1.195 0.054; H 2.810 -3.383 0.589; H 1.646 -2.700 -0.576; H 2.037 -4.159 2.652; H 0.539 -3.490 3.345; H -4.855 -1.182 3.871; H -4.106 0.177 3.004; H -3.518 -2.871 4.729; H -1.917 -3.200 4.021; H -1.871 4.098 -2.371; H -0.950 5.334 -3.256; H 0.937 4.717 -4.456; H 1.845 3.251 -4.014; H 4.176 -0.284 -3.310; H 2.982 0.972 -3.718; H 3.977 -1.471 -1.308; H 3.132 -0.717 0.070"}}}, "run_times": ["r²SCAN single point on a molecule, to choose its spin, in VASP (71 atoms): 83 s on 32 vCPUs (AMD EPYC).", "rev-vdW-DF2 relaxation of a crystal and its cell in VASP (284 atoms): 4,296 s on 32 vCPUs (AMD EPYC).", "single points on a crystal, up to r²SCAN+rVV10, in VASP (284 atoms): 1,471 s on 32 vCPUs (AMD EPYC).", "single points on a crystal, up to PBE0, in VASP (284 atoms): 14,267 s on 32 vCPUs (AMD EPYC).", "rev-vdW-DF2 single point on a molecule in its crystal's shape, in VASP (71 atoms): 255 s on 32 vCPUs (Intel Xeon).", "a search of a molecule's shapes, with the learned potential OrbMol-v2 (71 atoms): 335 s on 8 vCPUs (AMD EPYC).", "rev-vdW-DF2 relaxation of a molecule in VASP, 2 runs (71 atoms): 983 to 1,641 s each on 32 vCPUs (AMD EPYC, Intel Xeon).", "single points on a molecule, up to r²SCAN+rVV10, in VASP (71 atoms): 875 s on 32 vCPUs (AMD EPYC).", "single points on a molecule, up to PBE0, in VASP (71 atoms): 1,055 s on 32 vCPUs (AMD EPYC)."]}